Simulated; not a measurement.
{"formula": "Sc2Mg3Ag4", "space_group": "P-3m1", "property": "Bader charges", "method": {"name": "r²SCAN, with Bader's analysis of the density", "program": "our DFT code", "known_error": "In our tests on over 100 crystals, our DFT code's and VASP's mean charges of an element differed by 0.01 e in the median, and by about 0.3 e at most, in perchlorates, where our DFT code's match a calculation with all the electrons."}, "notes": ["Sites are numbered by element in the order of the structure's list, and are given only where an element's atoms differ by 0.05 e or more.", "A Bader charge is not an oxidation state: in a salt it's usually smaller, and in an alloy it also counts how the atoms share the space.", "Our own script averages the atoms' charges, and gives any maximum of the density on a bond between two like atoms of a non-metal or metalloid to those atoms.", "Electrons between the atoms, as in an electride, count as an atom's unless the density has a maximum there."], "structure": {"cell": {"a": 4.749, "c": 8.908}, "sites": [["Sc", "2d", "1/3", "2/3", 0.2134], ["Mg", "1a", 0, 0, 0], ["Mg", "2d", "1/3", "2/3", 0.5757], ["Ag", "2c", 0, 0, 0.342], ["Ag", "2d", "1/3", "2/3", 0.8935]], "relaxed_in": "r²SCAN", "starting_structure": "a calculated one from the Alexandria database"}, "values": {"mean_charges_e": {"Sc": 1.5, "Mg": 1.41, "Ag": -1.81}, "charges_of_unlike_sites_e": {"Mg1": 1.53, "Mg2": 1.35, "Ag1": -1.99, "Ag2": -1.62}, "mean_basin_volumes_Å3": {"Sc": 12.6, "Mg": 7.6, "Ag": 31.5}}, "ground_state": {"method": "r²SCAN", "program": "our DFT code", "energy_above_hull_meV_per_atom": 30, "magnetic_order": "none"}, "run_times": {"this_property": ["Our DFT code, r²SCAN single point with Bader charges (9 atoms, 576 k-points): 24 s on 4 vCPUs (AMD EPYC)."]}}